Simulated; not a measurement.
{"material": "amorphous Ge₃₈As₁₅Se₂₄Te₂₃", "family": "selector and phase-change alloys", "design": {"base": "Ge", "second": "As", "second_percent": 15, "third": "Se", "third_percent": 24, "fourth": "Te", "fourth_percent": 23}, "nominal_atomic_percent": {"As": 15.0, "Ge": 38.0, "Se": 24.0, "Te": 23.0}, "method": "One cell of this glass, which learned potentials quenched from the melt and DFT then relaxed. One cell's values scatter about the glass's. The melts were cooled under a load, which was chosen to bring six trial glasses near their measured densities. So fast a quench leaves more disorder than a real glass has, and the composition may really crystallise or unmix. VASP then calculated the cells in r²SCAN+rVV10 at one k-point, without spin. A cell counts as relaxed if no force is over 0.15 eV/Å. A learned potential proposes how the ions follow a strain or a field, and directions in which it slides are pinned. That can leave one cell's modulus a fifth too high. The moduli are Voigt's averages, an upper bound. Neighbours are counted within 0.4 Å of the sum of their covalent radii but not across four-membered rings, and their means are over the atoms. The mean bond length averages each kind of bond's median. The formation energy is from the elements' crystals and molecules, whose runs had their own cutoff and k-meshes, with no correction. The electrons' responses are plain r²SCAN's. The spectrum is of independent electrons on a finer mesh, with the empty bands raised by HSE06's shift. Tauc's line is fitted where α is 100,000 to 400,000 per cm. The index is at 1550 nm, from that spectrum alone. The index leaves out the defects' absorption, below the Tauc gap or under 0.25 eV in r²SCAN. A nearly gapless cell's index can be a fifth from the others'.", "check_against_measurements": {"summary": "Against measurements on chalcogenide films and glasses, this method's mean error, and its root-mean-square error in a change, were: density 3% low and 4% (32 cases, and 1 with no value); Young's modulus 14% low and 20% (32 cases); index 7% high and 11% (18 cases); dielectric constant κ 4% high and 24% (8 cases, and 2 with no value); Tauc gap 22% low and 29% (27 cases). Over amorphous materials of all sorts, they were 1% high and 2% for 50 bond lengths, and 1% high and 13% for 53 coordination numbers. Between like materials the Tauc gap did no better than predicting no change. There were too few cases to judge dielectric constant κ. No formation energy or thermal conductivity was compared.", "properties": {"density": {"bar": "met", "least_change_taken_as_resolved": "10%"}, "Young's modulus": {"bar": "missed, with an error in a change of 20%, against a bar of 13% and 44% for predicting no change", "least_change_taken_as_resolved": "22%"}, "refractive index": {"bar": "missed, with an error in a change of 11%, against a bar of 3.5% and 22% for predicting no change", "least_change_taken_as_resolved": "13%"}, "mean bond length": {"bar": "missed, with an error in a change of 2.7% among films, against a bar of 2% and 22% for predicting no change", "least_change_taken_as_resolved": "4%"}, "mean coordination number": {"bar": "missed, with an error in a change of 13% (15% among films), against a bar of 10% and 69% for predicting no change", "least_change_taken_as_resolved": "17%"}}, "failed": {"Tauc gap, between like materials": "an error in a change of 29%, against a bar of 9% and 24% for predicting no change"}}, "atoms_in_the_cell": {"As": 14, "Ge": 36, "Se": 23, "Te": 22}, "density_g_per_cm3": 4.849, "youngs_modulus_gpa": 23.321, "mean_coordination": 2.947, "mean_bond_length_angstrom": 2.52, "formation_energy_ev_per_atom": -0.023, "refractive_index": 3.608, "tauc_gap_ev": 0.802, "bulk_modulus_gpa": 16.337, "shear_modulus_gpa": 9.239, "hse06_gap_between_levels_at_gamma_ev": 0.539, "failures": ["It gave no response to a field. Its gap in r²SCAN is under 0.25 eV, which is too narrow for a finite field."], "structure_from_the_learned_potential": {"cubic_cell_side_angstrom": 13.988, "positions_angstrom": {"As": [[12.236, 10.748, 3.076], [12.29, 5.689, 6.445], [4.306, 0.8, 6.098], [9.404, 3.064, 9.092], [0.384, 5.096, 5.26], [4.41, 2.872, 13.076], [11.153, 4.756, 2.86], [2.859, 4.792, 12.669], [13.061, 3.478, 3.898], [4.364, 3.344, 9.097], [13.892, 6.466, 0.039], [2.201, 10.059, 11.791], [3.603, 13.316, 8.035], [13.557, 6.667, 11.607]], "Ge": [[11.266, 12.09, 11.345], [1.77, 0.847, 8.822], [10.737, 13.904, 6.238], [9.778, 10.555, 2.412], [10.936, 0.338, 12.606], [2.97, 11.406, 2.914], [6.108, 8.786, 2.101], [11.275, 8.473, 8.636], [2.729, 11.243, 9.625], [12.236, 0.741, 9.117], [4.06, 8.635, 7.382], [0.707, 3.459, 2.089], [0.168, 1.379, 12.114], [4.403, 9.575, 3.775], [0.965, 3.336, 6.873], [3.848, 8.491, 10.842], [13.909, 9.12, 11.575], [8.745, 1.691, 4.2], [10.59, 9.104, 12.819], [6.513, 11.19, 1.164], [2.83, 11.731, 6.405], [3.631, 2.898, 1.455], [6.488, 1.12, 7.187], [3.397, 2.942, 6.889], [7.653, 3.264, 7.416], [11.566, 6.137, 0.858], [11.606, 6.65, 4.321], [6.258, 4.804, 8.637], [2.784, 4.889, 10.118], [9.873, 9.734, 5.651], [5.825, 6.656, 4.828], [5.72, 3.317, 2.615], [3.809, 12.839, 13.942], [11.117, 6.943, 11.708], [4.713, 6.251, 13.558], [8.628, 0.954, 10.155]], "Se": [[10.186, 13.206, 9.344], [11.047, 2.232, 7.436], [2.568, 4.954, 2.114], [2.577, 7.145, 9.252], [10.162, 5.286, 13.06], [1.945, 1.409, 2.215], [1.534, 12.363, 4.532], [10.078, 6.687, 9.623], [8.746, 12.171, 1.032], [9.484, 7.582, 4.722], [8.053, 13.945, 5.747], [8.301, 10.821, 4.275], [4.998, 10.085, 9.464], [9.281, 10.618, 11.609], [7.407, 1.667, 2.248], [11.892, 10.974, 5.409], [12.663, 10.075, 9.727], [13.033, 7.819, 7.205], [5.012, 10.882, 5.749], [9.445, 9.879, 7.935], [1.653, 10.104, 7.659], [11.781, 2.122, 11.171], [12.681, 10.114, 13.436]], "Te": [[3.208, 7.49, 4.761], [1.593, 11.674, 0.754], [3.079, 0.757, 12.266], [13.416, 3.834, 13.849], [13.265, 8.318, 3.106], [4.937, 13.187, 2.382], [6.387, 13.849, 9.439], [3.794, 8.388, 0.713], [0.356, 4.134, 9.299], [5.182, 4.046, 5.148], [6.113, 7.207, 11.571], [10.96, 0.603, 3.605], [0.182, 0.875, 6.576], [9.531, 8.228, 1.08], [8.848, 4.086, 5.257], [6.563, 7.106, 7.463], [5.677, 11.578, 12.696], [8.463, 1.249, 12.724], [12.859, 0.426, 0.365], [0.368, 13.131, 10.421], [7.381, 4.565, 10.97], [6.639, 5.201, 1.078]]}}, "structure_relaxed_by_dft": {"cubic_cell_side_angstrom": 14.158, "positions_angstrom": {"As": [[12.397, 10.763, 3.108], [12.421, 5.676, 6.535], [4.414, 0.92, 6.282], [9.491, 3.291, 9.312], [0.384, 5.14, 5.368], [4.359, 3.026, 13.238], [11.265, 4.803, 2.936], [2.657, 4.834, 12.933], [13.208, 3.543, 3.949], [4.472, 3.506, 9.574], [13.913, 6.554, 0.04], [2.201, 10.048, 11.942], [3.876, 13.35, 8.042], [13.64, 6.669, 11.749]], "Ge": [[11.582, 12.328, 11.415], [1.895, 0.529, 8.54], [10.775, 14.15, 6.225], [9.914, 10.591, 2.486], [11.177, 0.347, 12.693], [3.2, 11.561, 2.996], [6.085, 8.87, 1.924], [11.465, 8.532, 8.766], [2.787, 11.38, 9.805], [12.414, 0.981, 9.047], [4.133, 8.654, 7.416], [0.651, 3.488, 2.083], [0.229, 1.575, 12.093], [4.514, 9.597, 3.766], [1.039, 3.389, 7.021], [3.766, 8.522, 10.821], [14.104, 9.099, 11.682], [8.801, 1.818, 4.211], [10.833, 9.266, 12.99], [6.628, 11.304, 1.124], [3.001, 11.683, 6.528], [3.644, 3.009, 1.484], [6.64, 1.214, 7.314], [3.223, 2.529, 7.756], [7.767, 3.374, 7.571], [11.609, 6.238, 0.906], [11.75, 6.695, 4.421], [6.288, 4.923, 8.73], [2.676, 4.954, 10.374], [10.067, 9.852, 5.729], [5.848, 6.583, 4.76], [5.691, 3.464, 2.722], [3.999, 13.119, 0.004], [11.21, 7.049, 11.887], [4.486, 6.376, 13.821], [8.85, 1.104, 10.315]], "Se": [[10.442, 13.518, 9.473], [11.071, 2.228, 7.276], [2.462, 5.04, 2.094], [2.488, 7.113, 9.301], [10.186, 5.416, 13.262], [1.955, 1.483, 2.187], [1.711, 12.336, 4.661], [10.098, 6.892, 9.809], [8.9, 12.206, 1.069], [9.652, 7.704, 4.788], [8.086, 0.058, 5.722], [8.46, 10.918, 4.351], [5.039, 10.075, 9.513], [9.574, 10.863, 11.829], [7.449, 1.906, 2.257], [12.106, 11.03, 5.435], [12.899, 10.109, 9.831], [13.211, 7.783, 7.361], [5.172, 10.71, 5.887], [9.68, 9.993, 8.017], [1.642, 10.26, 7.829], [11.954, 2.204, 11.267], [12.987, 10.082, 13.649]], "Te": [[3.254, 7.553, 4.734], [1.785, 11.894, 0.876], [3.061, 0.842, 12.483], [13.425, 3.857, 14.066], [13.384, 8.318, 3.141], [5.159, 13.33, 2.494], [6.598, 0.017, 9.61], [3.653, 8.599, 0.736], [0.317, 4.007, 9.504], [4.911, 4.088, 5.115], [5.838, 7.279, 11.78], [11.004, 0.703, 3.538], [0.341, 0.918, 6.408], [9.65, 8.325, 1.059], [8.819, 4.182, 5.327], [6.588, 7.174, 7.409], [5.832, 11.805, 12.833], [8.708, 1.252, 12.918], [13.232, 0.49, 0.187], [0.478, 13.471, 10.431], [7.637, 4.563, 10.946], [6.506, 5.405, 1.111]]}}, "run_times": ["melt and quench on a learned NEP in LAMMPS, and an anneal on PET-MAD-S 1.6, 6 runs (95 to 102 atoms): 951 to 1,227 s each on 4 vCPUs (AMD EPYC).", "r²SCAN+rVV10 relaxation in VASP, 6 runs (95 to 102 atoms): 490 to 1,128 s each on 16 vCPUs (AMD EPYC, Intel Xeon).", "r²SCAN response to a field in VASP, with no result: 123 s on 16 vCPUs (AMD EPYC).", "r²SCAN+rVV10 elastic constants in VASP, 6 runs (95 to 102 atoms): 534 to 1,302 s each on 16 vCPUs (AMD EPYC, Intel Xeon).", "HSE06 levels in VASP, 4 runs (95 to 102 atoms): 122 to 263 s each on 16 vCPUs (AMD EPYC, Intel Xeon).", "r²SCAN optical spectrum in VASP, 4 runs (95 to 102 atoms): 539 to 700 s each on 16 vCPUs (AMD EPYC).", "r²SCAN response to a field in VASP, 3 runs (98 to 102 atoms): 1,342 to 2,878 s each on 16 vCPUs (AMD EPYC, Intel Xeon).", "r²SCAN+rVV10 force constants in VASP, 3 runs (98 to 102 atoms): 547 to 725 s each on 16 vCPUs (AMD EPYC)."]}